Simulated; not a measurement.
{"series": "Knocking F, kicked with any ligands of its own, off Si(111), with one Cl on each top Si atom, along the normal, after a modification (Cl replaced by F)", "what_changes": "the coverage, and with it the site", "about": "These values are gathered from the members' own records, and the series may have further members that aren't given here. A pair of members is compared in the methods that have both. The methods disagree on it if two put it in opposite orders, each by more than any stated margin, and it's otherwise too close to tell if one is within that margin. Signs are counted likewise. A percentage is null where the mean size is within the margin. Agreement between methods doesn't show that they're right.", "quantities": [{"quantity": "the least kick that takes it off, in eV", "methods_and_checks": ["Molecular dynamics in r²SCAN in VASP, on few k-points, with each threshold found to within 3%. Where surfaces are compared, each has one site, chosen for its few bonds to the host, and beside a foreign atom if any is. It needn't be the easiest site. A group's atoms all get the same velocity, and the threshold for a recoil of just one of them could be quite different. A sample was searched again in other functionals. Three thresholds in r²SCAN were checked against electron-beam damage. A threshold's largest part is the energy to free an atom, which was checked by 24 elements' cohesive energies, without zero-point or spin–orbit terms. In r²SCAN those are a mean of 0.36 eV (6%) off, and the differences between elements 0.51 eV (25%), of which 94% have the right sign. The three thresholds meet the marks that were set beforehand, but those differences miss theirs, of 20%, so a comparison between elemental solids is rough."], "members": [{"member": "1 in the cell, or 0.9 per nm²: F from atom 71, with 1 bond to Si", "r²SCAN": 6.61}, {"member": "3 in the cell, or 2.6 per nm²: F from atom 41, with 1 bond to Si", "r²SCAN": 6.61}, {"member": "6 in the cell, or 5.2 per nm²: F from atom 39, with 1 bond to Si", "r²SCAN": 6.64}, {"member": "9 in the cell, or 7.8 per nm²: F from atom 63, with 1 bond to Si", "r²SCAN": 6.68}]}, {"quantity": "the frozen removal energy, in eV", "methods_and_checks": ["In VASP, on few k-points. The energy to take the kicked atoms far away with every atom frozen, theirs and the slab's, as single points on the r²SCAN structure. The slab and the free atoms are each neutral, and each the lowest that a few starting spins led to. The other methods start from r²SCAN's electronic states, and only rVV10 has long-range dispersion. Nothing relaxes, so it's more than a desorption energy. It can't be measured."], "members": [{"member": "1 in the cell, or 0.9 per nm²: F from atom 71, with 1 bond to Si", "r²SCAN": 5.73, "r²SCAN+rVV10": 5.79, "PBEsol": 6.09, "RPBE": 5.5, "HSE06": 5.6}, {"member": "3 in the cell, or 2.6 per nm²: F from atom 41, with 1 bond to Si", "r²SCAN": 5.73, "r²SCAN+rVV10": 5.79, "PBEsol": 6.09, "RPBE": 5.5, "HSE06": 5.6}, {"member": "6 in the cell, or 5.2 per nm²: F from atom 39, with 1 bond to Si", "r²SCAN": 5.73, "r²SCAN+rVV10": 5.78, "PBEsol": 6.1, "RPBE": 5.5, "HSE06": 5.6}, {"member": "9 in the cell, or 7.8 per nm²: F from atom 63, with 1 bond to Si", "r²SCAN": 5.72, "r²SCAN+rVV10": 5.77, "PBEsol": 6.1, "RPBE": 5.5, "HSE06": 5.6}], "agreement": {"margin": 0.1, "all methods": {"on_each_member's_sign": {"agree": 4, "disagree": 0}, "on_each_pair's_order": {"agree": 0, "disagree": 0, "too_close_to_tell": 6}}, "r²SCAN+rVV10 against r²SCAN": {"on_each_member's_sign": {"agree": 4, "disagree": 0}, "on_each_pair's_order": {"agree": 0, "disagree": 0, "too_close_to_tell": 6}, "mean_difference": 0.055, "mean_absolute_difference_as_percent_of_the_mean_size": 1.0, "mean_absolute_difference_in_changes_between_members_as_percent_of_their_mean_size": null}, "PBEsol against r²SCAN": {"on_each_member's_sign": {"agree": 4, "disagree": 0}, "on_each_pair's_order": {"agree": 0, "disagree": 0, "too_close_to_tell": 6}, "mean_difference": 0.367, "mean_absolute_difference_as_percent_of_the_mean_size": 6.4, "mean_absolute_difference_in_changes_between_members_as_percent_of_their_mean_size": null}, "RPBE against r²SCAN": {"on_each_member's_sign": {"agree": 4, "disagree": 0}, "on_each_pair's_order": {"agree": 0, "disagree": 0, "too_close_to_tell": 6}, "mean_difference": -0.228, "mean_absolute_difference_as_percent_of_the_mean_size": 4.0, "mean_absolute_difference_in_changes_between_members_as_percent_of_their_mean_size": null}, "HSE06 against r²SCAN": {"on_each_member's_sign": {"agree": 4, "disagree": 0}, "on_each_pair's_order": {"agree": 0, "disagree": 0, "too_close_to_tell": 6}, "mean_difference": -0.128, "mean_absolute_difference_as_percent_of_the_mean_size": 2.2, "mean_absolute_difference_in_changes_between_members_as_percent_of_their_mean_size": null}}}]}